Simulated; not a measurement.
{"property": "hyperfine couplings of a paramagnetic defect, as ESR and ENDOR would see them", "host": "cubic BN", "formula": "BN", "defect": "S on a site of N next to an interstitial H", "symbol": "S_N–H_i", "charge": 1, "spin_S": "1/2", "method": "Every coupling is calculated by DFT, and not measured, in the plane-wave PAW program VASP 6.6.1 (a patched build), with the tensors as in Szász, Hornos, Marsman and Gali (Phys. Rev. B 88, 075202). Each is under its method's name: the screened hybrid HSE06; DD-PBE0, an unscreened hybrid with a share of 1/ε∞ = 0.224 of exact exchange (with ε∞ from r²SCAN in our DFT code); the meta-GGA r²SCAN; or the GGA PBEsol. With less exact exchange a trapped carrier tends to spread further. The cell has 216 sites, on r²SCAN's lattice from our DFT code, with the Γ point alone, a cutoff of 400 eV and the PAW files B, H, N and S_GW. The starting structure and the spin came from an earlier search over sites, shapes and spins, in r²SCAN and HSE06 in our DFT code. HSE06 relaxed it at that spin, aiming at forces under 0.05 eV/Å. Each method was then made self-consistent at that one structure and spin, from HSE06's orbitals. The contact term includes VASP's perturbative term for the core's polarisation at B and N, which VASP finds with a GGA's potential in every method. It leaves out the frozen core's polarisation at S. The calculation is scalar-relativistic, with no spin–orbit coupling, and so has no g shift and no orbital term. It has no vibrations either. Nuclear spins, moments and abundances are from EasySpin's table, after Stone (IAEA INDC(NDS)-0658 and 0650).", "lab_check": "For nuclei other than transition-metal guests' own, the method passed its check against 73 measured couplings of 45 centres: HSE06's median error in a coupling's size was 7%, with 65 within 30%. DD-PBE0's was 7%, r²SCAN's 10% and PBEsol's 19%. HSE06's median error in 16 measured quadrupole couplings' sizes was 8%, and 58 of 71 centres had the point group of their source's model. Signs weren't checked, and many of the measured values were read from abstracts or from others' tables. Another 8 measured centres have no finished calculation.", "known_error": "In tests in HSE06 on a few centres, the largest coupling of the atom with the most spin changed by up to 7% in a cell twice as large (5 centres, in SiC, AlN, Si₃N₄ and HfO₂), by up to 3% with a higher cutoff and finer grids (9 centres), and by under 1% when relaxed further (10). In the first two of those tests, weaker couplings changed by up to 11% and 6%. All of those were at the Γ point. For five more centres in smaller cells of InGaZnO₄, In₂O₃ and ZnO, three of them at a mean-value point, the higher cutoff and finer grids changed none by over 4%. In narrower gaps the spin reaches further, and the errors are larger: for Se⁺ in Si, in PBEsol, 512 sites on a mesh changed the nearest Si's coupling by about 20%, and a weaker one by over a factor of two. Each PAW file was tested on a few small radicals or free ions, against all-electron X2C in PySCF in the same functional, with the coupling's operator by our own code. Each isotope below has VASP's error in a for the worst test with s-like spin, and for the worst with pure p or d spin, whose a comes from polarisation alone, where there was such a test. Those errors are percentages of the all-electron HSE06 value, and a positive one lies on the side away from zero. With p or d spin, much of r²SCAN's and PBEsol's difference from HSE06 in a is this error in the core's treatment, so b and the atoms' spins compare the functionals more fairly. The field gradients weren't tested in that way. Quadrupole couplings of B, Zn, Ga, Ge and In may be somewhat off. Searching 61 defects again, with three times the random moves, found a lower state at 7 of their 183 stable charges (4%).", "definitions": "Couplings are for H = S·A·I, with the state's whole spin S, and include the sign of the isotope's magnetic moment. The isotropic part a is the contact term. The axial part b is half of the dipolar principal value of largest size, so an axial tensor has a + 2b along its axis and a − b across it. At g = 2, 28.0 MHz splits a line by 1 mT. Vzz is the electric field gradient's principal value of largest size, and η is |Vxx − Vyy|/|Vzz|. In the methods other than HSE06, b and Vzz are from the principal values whose axes lie nearest to HSE06's. An atom's spin is the net spin, in electrons, of all the space that is nearer to it than to any other atom, so a vacancy's is shared among its neighbours. The parts by angular momentum are those within its PAW sphere, which misses much of a diffuse orbital and can take in some of a neighbour's. Places are in Å from the defect's middle. They and the axes are in the Cartesian frame of the primitive cell below. A small v is a vacancy.", "notes": ["In the search this charge was never the lowest, at any Fermi level in the gap, so it would be seen only out of equilibrium, as after light or irradiation."], "structure_in_HSE06": {"in_words": "One H lies between the sites, with 1 N at 1.03 Å. One S lies on a 4-fold site of N, with 4 B at 1.72 to 1.80 Å and 1 H at 2.06 Å. Those two atoms are 2.06 Å apart. Of the host's other atoms, these have drawn apart: B–N from 1.56 to 2.37 Å.", "atoms_as_element_x_y_z_spin": ["H 0.71 -0.71 0.19 0.14", "S -0.71 0.71 -0.19 0.03", "N 1.30 -1.30 -0.43 0.16", "B 0.05 -0.05 1.14 0.39", "B -1.75 1.75 0.81 0.03", "B -1.71 -0.35 -1.24 0.01", "B 0.35 1.71 -1.24 0.01", "B 2.08 -2.08 0.65 0.00", "B 0.24 -2.09 -1.19 0.00", "B 2.09 -0.24 -1.19 0.00", "N -0.75 -1.14 1.69 0.02", "N 1.14 0.75 1.69 0.02"]}, "spin_on_all_atoms_by_element": {"HSE06": {"B": 0.55, "H": 0.14, "N": 0.27, "S": 0.04}, "DD-PBE0": {"B": 0.56, "H": 0.14, "N": 0.27, "S": 0.04}, "r²SCAN": {"B": 0.56, "H": 0.13, "N": 0.27, "S": 0.03}, "PBEsol": {"B": 0.55, "H": 0.12, "N": 0.28, "S": 0.04}}, "isotopes": {"¹H": {"I": "1/2", "γ/2π_MHz/T": 42.577, "natural_abundance_percent": 99.9885, "tests_on_radicals": {"with s-like spin": {"all_electron_a_in_HSE06_MHz": 1440, "VASP's_error_percent": {"HSE06": 0, "r²SCAN": 1, "PBEsol": 0}}}}, "³³S": {"I": "3/2", "γ/2π_MHz/T": 3.272, "Q_barn": -0.0678, "natural_abundance_percent": 0.76, "tests_on_radicals": {"with s-like spin": {"all_electron_a_in_HSE06_MHz": 230, "VASP's_error_percent": {"HSE06": 1, "r²SCAN": -3, "PBEsol": 3}}, "with pure p spin": {"all_electron_a_in_HSE06_MHz": 34.3, "VASP's_error_percent": {"HSE06": -1, "r²SCAN": -18, "PBEsol": 18}}, "VASP's_error_in_b_in_HSE06_percent": 0}}, "¹¹B": {"I": "3/2", "γ/2π_MHz/T": 13.663, "Q_barn": 0.04059, "natural_abundance_percent": 80.1, "tests_on_radicals": {"with s-like spin": {"all_electron_a_in_HSE06_MHz": 375, "VASP's_error_percent": {"HSE06": 1, "r²SCAN": 2, "PBEsol": 4}}, "with pure p spin": {"all_electron_a_in_HSE06_MHz": -22.0, "VASP's_error_percent": {"HSE06": 99, "r²SCAN": -81, "PBEsol": 5}}, "VASP's_error_in_b_in_HSE06_percent": 2}}, "¹⁴N": {"I": "1", "γ/2π_MHz/T": 3.078, "Q_barn": 0.02044, "natural_abundance_percent": 99.632, "tests_on_radicals": {"with s-like spin": {"all_electron_a_in_HSE06_MHz": 127, "VASP's_error_percent": {"HSE06": 2, "r²SCAN": 13, "PBEsol": 5}}, "with pure p spin": {"all_electron_a_in_HSE06_MHz": 26.2, "VASP's_error_percent": {"HSE06": 6, "r²SCAN": 67, "PBEsol": 22}}, "VASP's_error_in_b_in_HSE06_percent": 3}}}, "about_the_shells": "No symmetry was imposed on the runs. The approximate point group has those of the crystal's operations that keep the nearby atoms within 0.07 Å (0.2 Å in a flexible network, if its bonds match), and the main spins and their couplings within 15%, in HSE06 or on a mesh if one was run. Spins and tensors are averaged over it, since the supercell and its k-point often have less symmetry than the defect. Where they split like nuclei by more than that, the group found is too low. A shell is the nuclei of one element that lie about as far from the defect's middle and whose principal values match within about 5% of the largest, by symmetry or by chance. Its values are their mean, and its place, neighbours and axis are those of one of them. Only the defect's own atoms, those with the most spin and the most strongly coupled are given, and none that lies nearly as close to the defect's image in the next cell. The values are for one frozen structure, whose spin can be gathered on fewer atoms than ESR finds. A real centre that hops or tunnels between like distortions shows their average, and one on another of the host's sites may differ.", "approximate_point_group": "Cs", "shells": [{"nucleus": "¹H", "count": 1, "role": "the defect's own", "place_Å": "0.71 -0.71 0.19", "from_the_nearest_atom_with_the_most_spin_Å": 1.34, "neighbours": "1 N at 1.03 Å and 1 B at 1.34 Å", "spin_on_each_atom": {"HSE06": 0.135, "DD-PBE0": 0.135, "r²SCAN": 0.133, "PBEsol": 0.125}, "spin_in_its_sphere_in_HSE06": {"s": -0.003, "p": 0.043}, "isotropic_a_MHz": {"HSE06": -32.0, "DD-PBE0": -30.3, "r²SCAN": -22.9, "PBEsol": -1.52}, "axial_b_MHz": {"HSE06": 53.5, "DD-PBE0": 53.1, "r²SCAN": 54.4, "PBEsol": 45.6}, "principal_values_in_HSE06_MHz": [-87.4, -83.7, 75.0], "axis_of_b_in_HSE06": "-0.53 0.53 0.66"}, {"nucleus": "³³S", "count": 1, "role": "the defect's own", "place_Å": "-0.71 0.71 -0.19", "from_the_nearest_atom_with_the_most_spin_Å": 1.72, "neighbours": "4 B at 1.72 to 1.80 Å", "spin_on_each_atom": {"HSE06": 0.035, "DD-PBE0": 0.035, "r²SCAN": 0.031, "PBEsol": 0.042}, "spin_in_its_sphere_in_HSE06": {"s": -0.003, "p": -0.015, "d": 0.044}, "isotropic_a_MHz": {"HSE06": -14.9, "DD-PBE0": -14.6, "r²SCAN": -14.3, "PBEsol": -8.14}, "axial_b_MHz": {"HSE06": -1.24, "DD-PBE0": -1.23, "r²SCAN": -1.42, "PBEsol": -0.95}, "principal_values_in_HSE06_MHz": [-17.4, -14.2, -13.1], "axis_of_b_in_HSE06": "0.33 -0.33 0.89", "quadrupole_coupling_eQVzz/h_MHz": {"HSE06": -3.4, "DD-PBE0": -3.41, "r²SCAN": -3.49, "PBEsol": -3.29}, "η_in_HSE06": 0.04}, {"nucleus": "¹¹B", "count": 1, "role": "the one with the most spin in HSE06", "place_Å": "0.05 -0.05 1.14", "neighbours": "1 H at 1.34 Å, 2 N at 1.46 Å and 1 S at 1.72 Å", "spin_on_each_atom": {"HSE06": 0.388, "DD-PBE0": 0.387, "r²SCAN": 0.392, "PBEsol": 0.348}, "spin_in_its_sphere_in_HSE06": {"s": 0.025, "p": 0.334}, "isotropic_a_MHz": {"HSE06": 53.3, "DD-PBE0": 51.7, "r²SCAN": 87.4, "PBEsol": 27.9}, "core's_part_of_a_in_HSE06_MHz": -66.9, "axial_b_MHz": {"HSE06": 44.3, "DD-PBE0": 44.2, "r²SCAN": 45.9, "PBEsol": 39.5}, "principal_values_in_HSE06_MHz": [142, 10.5, 7.54], "axis_of_b_in_HSE06": "0.59 -0.59 -0.54", "quadrupole_coupling_eQVzz/h_MHz": {"HSE06": 1.09, "DD-PBE0": 1.09, "r²SCAN": 1.15, "PBEsol": 0.94}, "η_in_HSE06": 0.34}, {"nucleus": "¹⁴N", "count": 1, "place_Å": "1.30 -1.30 -0.43", "from_the_nearest_atom_with_the_most_spin_Å": 2.37, "neighbours": "1 H at 1.03 Å and 3 B at 1.53 to 1.54 Å", "spin_on_each_atom": {"HSE06": 0.159, "DD-PBE0": 0.158, "r²SCAN": 0.158, "PBEsol": 0.138}, "spin_in_its_sphere_in_HSE06": {"s": 0.018, "p": 0.129}, "isotropic_a_MHz": {"HSE06": 52.4, "DD-PBE0": 51.7, "r²SCAN": 53.9, "PBEsol": 46.4}, "core's_part_of_a_in_HSE06_MHz": -10.3, "axial_b_MHz": {"HSE06": 10.8, "DD-PBE0": 10.8, "r²SCAN": 10.9, "PBEsol": 9.36}, "principal_values_in_HSE06_MHz": [74.1, 41.6, 41.6], "axis_of_b_in_HSE06": "-0.57 0.57 0.60", "quadrupole_coupling_eQVzz/h_MHz": {"HSE06": 0.3, "DD-PBE0": 0.3, "r²SCAN": 0.35, "PBEsol": 0.38}, "η_in_HSE06": 0.22}, {"nucleus": "¹¹B", "count": 1, "place_Å": "-1.75 1.75 0.81", "from_the_nearest_atom_with_the_most_spin_Å": 2.57, "neighbours": "3 N at 1.52 to 1.54 Å and 1 S at 1.78 Å", "spin_on_each_atom": {"HSE06": 0.031, "DD-PBE0": 0.031, "r²SCAN": 0.03, "PBEsol": 0.03}, "spin_in_its_sphere_in_HSE06": {"s": 0.004, "p": 0.01}, "isotropic_a_MHz": {"HSE06": 17.9, "DD-PBE0": 17.8, "r²SCAN": 18.7, "PBEsol": 16.1}, "core's_part_of_a_in_HSE06_MHz": -1.35, "axial_b_MHz": {"HSE06": 2.02, "DD-PBE0": 2.02, "r²SCAN": 2.03, "PBEsol": 1.82}, "principal_values_in_HSE06_MHz": [22.0, 16.5, 15.3], "axis_of_b_in_HSE06": "-0.56 0.56 0.61", "quadrupole_coupling_eQVzz/h_MHz": {"HSE06": 0.95, "DD-PBE0": 0.95, "r²SCAN": 0.94, "PBEsol": 0.91}, "η_in_HSE06": 0.31}, {"nucleus": "¹¹B", "count": 2, "place_Å": "-1.65 -0.20 2.55", "from_the_nearest_atom_with_the_most_spin_Å": 2.21, "neighbours": "4 N at 1.53 to 1.59 Å", "spin_on_each_atom": {"HSE06": 0.02, "DD-PBE0": 0.02, "r²SCAN": 0.018, "PBEsol": 0.021}, "spin_in_its_sphere_in_HSE06": {"s": 0.003, "p": 0.003}, "isotropic_a_MHz": {"HSE06": 13.8, "DD-PBE0": 13.8, "r²SCAN": 13.8, "PBEsol": 13.8}, "core's_part_of_a_in_HSE06_MHz": -0.04, "axial_b_MHz": {"HSE06": 1.01, "DD-PBE0": 1.01, "r²SCAN": 1.01, "PBEsol": 0.93}, "principal_values_in_HSE06_MHz": [15.9, 13.8, 11.8], "quadrupole_coupling_eQVzz/h_MHz": {"HSE06": -0.45, "DD-PBE0": -0.45, "r²SCAN": -0.47, "PBEsol": -0.45}, "η_in_HSE06": 0.14}, {"nucleus": "¹⁴N", "count": 1, "place_Å": "-2.55 2.55 -0.21", "from_the_nearest_atom_with_the_most_spin_Å": 3.92, "neighbours": "4 B at 1.52 to 1.58 Å", "spin_on_each_atom": {"HSE06": 0.013, "DD-PBE0": 0.013, "r²SCAN": 0.014, "PBEsol": 0.014}, "spin_in_its_sphere_in_HSE06": {"s": 0.003, "p": 0.008}, "isotropic_a_MHz": {"HSE06": 8.27, "DD-PBE0": 8.29, "r²SCAN": 9.01, "PBEsol": 9.74}, "core's_part_of_a_in_HSE06_MHz": -0.46, "axial_b_MHz": {"HSE06": 0.68, "DD-PBE0": 0.68, "r²SCAN": 0.72, "PBEsol": 0.67}, "principal_values_in_HSE06_MHz": [9.63, 7.59, 7.58], "axis_of_b_in_HSE06": "-0.69 0.69 -0.22", "quadrupole_coupling_eQVzz/h_MHz": {"HSE06": -0.54, "DD-PBE0": -0.54, "r²SCAN": -0.53, "PBEsol": -0.5}, "η_in_HSE06": 0.89}, {"nucleus": "¹⁴N", "count": 2, "place_Å": "-2.53 -1.11 3.42", "from_the_nearest_atom_with_the_most_spin_Å": 3.6, "neighbours": "4 B at 1.53 to 1.57 Å", "spin_on_each_atom": {"HSE06": 0.01, "DD-PBE0": 0.01, "r²SCAN": 0.01, "PBEsol": 0.01}, "spin_in_its_sphere_in_HSE06": {"s": 0.002, "p": 0.006}, "isotropic_a_MHz": {"HSE06": 7.25, "DD-PBE0": 7.27, "r²SCAN": 7.77, "PBEsol": 8.69}, "core's_part_of_a_in_HSE06_MHz": -0.31, "axial_b_MHz": {"HSE06": 0.52, "DD-PBE0": 0.52, "r²SCAN": 0.53, "PBEsol": 0.5}, "principal_values_in_HSE06_MHz": [8.29, 6.74, 6.71], "axis_of_b_in_HSE06": "0.67 0.36 -0.65", "quadrupole_coupling_eQVzz/h_MHz": {"HSE06": -0.28, "DD-PBE0": -0.28, "r²SCAN": -0.28, "PBEsol": -0.26}, "η_in_HSE06": 0.3}], "agreement_between_methods": {"about": "Each is against HSE06. The overlap is 1 − Σ|s − s′|/Σ(|s| + |s′|) over all atoms, and is 1 where their spins are the same. The counts and the mean are over the shells above that have a principal value of 5 MHz or more in HSE06, and the mean is of the changes' sizes, in the principal value whose axis lies nearest to that of HSE06's largest. DD-PBE0 has nearly HSE06's share of exact exchange in this host, so their agreement is little test.", "DD-PBE0": {"overlap_of_the_atoms'_spins": 1.0, "shells_with_the_same_sign_of_a": "8 of 8", "same_strongest_shell": true, "mean_change_in_the_largest_principal_value_percent": 1}, "r²SCAN": {"overlap_of_the_atoms'_spins": 0.98, "shells_with_the_same_sign_of_a": "8 of 8", "same_strongest_shell": true, "mean_change_in_the_largest_principal_value_percent": 7}, "PBEsol": {"overlap_of_the_atoms'_spins": 0.93, "shells_with_the_same_sign_of_a": "8 of 8", "same_strongest_shell": true, "mean_change_in_the_largest_principal_value_percent": 21}}, "host_crystal": {"space_group": "F-43m", "primitive_cell_Å": ["1.8049 -1.8049 0.0000", "-1.8049 0.0000 -1.8049", "1.8049 1.8049 0.0000"], "supercell_matrix": [[-3, 0, 3], [-3, 0, -3], [-3, -6, -3]], "nearest_image_Å": 10.8}, "run_times": ["a rough start in PBEsol or PBEsol+U, an HSE06 relaxation, and the couplings in HSE06 and then in the three other methods, in VASP (217 atoms): 1,951 s on 16 vCPUs (AMD EPYC)."]}